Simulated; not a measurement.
{"formula": "TbRuGe", "space_group": "Pnma", "property": "plasma frequency and Fermi velocity", "method": {"name": "r²SCAN", "program": "Our DFT code and BoltzTraP2 26.3.1", "known_error": "In our tests on 28 metals, its plasma frequencies missed the measured ones by 13% in the median and were mostly too high, most of all in the magnets Fe and FeSn, at 1.7 and 2.6 times the measured."}, "notes": ["BoltzTraP2 interpolated the bands from 168 irreducible k-points. The sums over the Fermi surface are at 300 K, without spin–orbit coupling. The plasma frequency is Drude's, unscreened. All electrons are taken to have one mean free path λ, which isn't calculated. Correlations that make electrons heavier are left out.", "The remaining notes are on the crystal's structure and ground state.", "A real form can lie above another if it is made at high pressure or temperature. DFT can also misrank two forms, as r²SCAN puts rutile above anatase, and hcp Co above bcc.", "Tb is calculated as trivalent, with its 4f electrons held in the core, so their moment and levels are left out. Its PAW file is pslibrary's, regenerated with an added f projector that was set by agreement with VASP."], "caution": "The crystal's structure or ground state is in some doubt; see the notes after the results.", "values": {"plasma_frequency_eV": 2.88, "rms_fermi_velocity_1e5_m_per_s": 2.81, "resistivity_times_mean_free_path_1e-16_ohm_m2": 18.3, "lowest_plasma_frequency_eV": 2.09, "highest_plasma_frequency_eV": 3.56, "resistivity_times_mean_free_path_along_best_axis_1e-16_ohm_m2": 13.1, "resistivity_times_mean_free_path_along_worst_axis_1e-16_ohm_m2": 28.9}, "structure": {"cell": {"a": 7.054, "b": 4.438, "c": 7.155}, "sites": [["Tb", "4c", 0.0178, 0.25, 0.1911], ["Ru", "4c", 0.3471, 0.25, 0.9354], ["Ge", "4c", 0.2002, 0.25, 0.6062]], "relaxed_in": "r²SCAN", "starting_structure": "a calculated one from the Materials Project"}, "ground_state": {"method": "r²SCAN", "program": "our DFT code", "energy_above_hull_meV_per_atom": 51, "magnetic_order_without_4f_moments": "none"}, "notes_on_the_results": {"notes": ["The plasma frequency is 3.56 eV along b, 2.80 along c and 2.09 along a, with a root mean square of 2.88. On their own k-mesh, these sums have 0.75 states per eV and atom at the Fermi level.", "The resistivity times λ is 13.1 × 10⁻¹⁶ Ω m² along b, 18.8 along c and 28.9 along a, with a harmonic mean of 18.3.", "The remaining notes are on the crystal's structure and ground state.", "The crystal lies 51 meV per atom above another structure of this formula, one from Alexandria in space group I4/mmm."]}, "run_times": {"this_property": ["Our DFT code, r²SCAN single point with band energies, 3 runs (12 atoms, 192 k-points): from 11 s (bands at 69 k-points) to 18 s (bands at 320 k-points) on 16 vCPUs (AMD EPYC), summing to 44 s.", "BoltzTraP2, band interpolation and Boltzmann transport, 2 runs (12 atoms, 6 bands): 4 s (168 irreducible k-points) and 5 s (69 irreducible k-points) on 4 vCPUs (Intel Xeon).", "Together these used 12 vCPU-minutes."]}}